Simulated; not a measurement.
{"formula": "YOF", "space_group": "R-3m", "property": "vacancy", "of": {"defect": "O vacancy", "charge": 0}, "method": {"name": "r²SCAN supercell, relaxed in a fixed cell", "program": "dft", "known_error": "In 25 pure metals the vacancy's energy was 0.3 eV from the measured one on average and up to 1.1 eV off, and O's in twelve oxides 0.8 eV and up to 1.9; no alloy or metallic compound was checked, and of magnetic compounds only two oxides, whose O vacancies were 0.3 and 0.9 eV too high."}, "notes": ["It is in a supercell of 66 atoms that repeats every 10.0 Å.", "In the compound the chemical potential of O is at most its element's, and wherever it is lower, the vacancy costs less by as much.", "Only the neutral defect was calculated, though in a crystal with a gap a charged one may cost less.", "The remaining notes are on the crystal's structure and ground state.", "The gap in r²SCAN is typically 20 to 30% too narrow, by our tests."], "values": {"formation_energy_with_its_atom_put_in_its_element_eV": 7.21, "the_same_with_no_atom_moved_eV": 7.25, "element_as": "O₂ molecules", "change_of_net_moment_muB": 0.0}, "structure": {"cell": {"a": 3.797, "c": 18.904}, "sites": [["Y", "6c", 0, 0, 0.2415], ["O", "6c", 0, 0, 0.1213], ["F", "6c", 0, 0, 0.3695]], "relaxed_in": "r²SCAN", "starting_structure": "a measured one from the Crystallography Open Database"}, "ground_state": {"method": "r²SCAN", "program": "dft", "energy_above_hull_meV_per_atom": 0, "magnetic_order": "none"}, "notes_on_the_results": {"notes": ["Relaxing moves the nearest atoms: 4 Y by 0.02 Å outwards on average.", "The crystal's gap in r²SCAN is 5.49 eV, and the vacancy leaves 2.0 electrons in it, about 3.7 eV above the valence band.", "A learned potential (PET-OMat) gave DFT its first guess, and found no other low minimum by pushing the atoms around this vacancy."]}, "run_times": {"this_property": ["The learned potential PET-OMat, relaxations of a supercell with a vacancy (65 atoms, 1 defect position): 26 s on 16 vCPUs (AMD EPYC).", "r²SCAN relaxation in a fixed cell, 2 runs (8 k-points): 2.1 min (66 atoms, 4 steps) and 2.5 min (65 atoms, 5 steps) on 16 vCPUs.", "r²SCAN single point, 4 runs (65 atoms): from 25 s (8 k-points) to 2.4 min (8 k-points, spin-polarised) on 16 vCPUs, summing to 5.1 min.", "r²SCAN single point, 2 runs (6 atoms): 8 s (88 k-points) and 15 s (297 k-points) on 4 vCPUs (AMD EPYC).", "Together these used 2.7 vCPU-hours.", "Its runs, timed or not, include those on the perfect crystal, but not any shared ones behind its element's energy."]}}